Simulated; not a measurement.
{"formula": "Cu2ZnO3", "space_group": "Pmmn", "property": "refractive index and optical absorption", "method": {"name": "r²SCAN by independent particles, moved to HSE06's gap, without excitons, local fields, phonons or spin–orbit coupling", "program": "dft", "known_error": "We have no test on magnets, and in our tests on 54 other crystals with direct gaps over 1.2 eV, it missed the refractive index measured below the gap by 3% on average."}, "notes": ["The onsets share the error of HSE06's gap. In our tests on nine magnetic oxides of copper, HSE06's gap was always wider than the measured one, by 1.4 eV on average.", "The remaining notes are on the crystal's structure and ground state.", "r²SCAN can choose the wrong magnetic order, or give one to a crystal that really has none."], "caution": "Some of these results are doubtful; see the notes after them.", "values": {"refractive_index_at_long_wavelengths": 2.39, "electronic_permittivity": 5.72, "refractive_index_at_589_nm": 2.55, "refractive_index_at_589_nm_by_polarisation": {"along a": 3.07, "along b": 2.35, "along c": 2.14}, "birefringence_at_long_wavelengths": 0.715, "birefringence_at_589_nm": 0.932, "abbe_number": 11, "onset_of_direct_absorption_at_1_per_μm_eV": 3.68, "onset_above_band_gap_eV": 0.35, "onset_of_direct_absorption_at_10_per_μm_eV": 3.77, "direct_absorption_at_589_nm_per_μm": 0, "efficiency_of_an_ideal_solar_cell_0.5_μm_thick_by_direct_absorption_percent": 0.6}, "structure": {"origin_choice": 2, "cell": {"a": 3.912, "b": 9.52, "c": 3.298}, "sites": [["Cu", "4e", 0.25, 0.5858, 0.1786], ["Zn", "2a", 0.25, 0.25, 0.3239], ["O", "2b", 0.25, 0.75, 0.5166], ["O", "4e", 0.25, 0.0916, 0.8876]], "relaxed_in": "r²SCAN", "starting_structure": "a calculated one from the Open Quantum Materials Database"}, "ground_state": {"method": "r²SCAN", "program": "dft", "energy_above_hull_meV_per_atom": 65, "magnetic_order": "antiferromagnetic"}, "notes_on_the_results": {"notes": ["Every transition is moved up by 2.34 eV, which makes the least direct gap 3.67 eV, as in HSE06. The band gap in HSE06 is 3.33 eV, and without phonons nothing is absorbed between the two.", "The transition across r²SCAN's least direct gap is weak: its Kane energy 2|p|²/m is 0.10 eV, as a mean over polarisations (0.13 along a, 0.18 along b and 0.00 along c). That is summed over the 2 transitions within about 0.03 eV of the lowest. The first transition at that point whose mean Kane energy is 1 eV or more lies 0.30 eV higher.", "Some polarisation reaches 1 per μm at 3.67 eV, and at 3.78 eV all of them do, a spread of 0.11 eV. By axis, it is first reached at 3.67 eV along a, 3.67 eV along b and 3.78 eV along c.", "Up to 11 eV, the mean ε₂, smoothed, has peaks of 20 at 4.0 eV, 7.0 at 4.7 eV, 3.1 at 7.4 eV and 3.6 at 9.9 eV.", "The shift exceeds the gap that it corrects, so the strength of the absorption near the edge is uncertain. Where that absorption is strong, the index is uncertain too, even at long wavelengths. In a magnet one shift for all transitions is crude, and those within an ion's own shell, which colour many such crystals, are missing.", "The order of its spins splits polarisations that the given structure makes alike, so the spread of the onsets is unsure, and the birefringence may owe something to that order.", "The remaining notes are on the crystal's structure and ground state.", "Without a U, the gap in r²SCAN of a compound with moments on an open d shell can be several times too narrow."]}, "run_times": {"this_property": ["HSE06 single point with band energies (24 atoms, 36 k-points, bands at 11 k-points, spin-polarised): 83 s on 16 vCPUs (AMD EPYC).", "r²SCAN single point with independent-particle optics, 2 runs (24 atoms, 144 k-points, spin-polarised): 34 s (1 k-point for the optics, 30 empty bands) and 26 min (60 empty bands) on 16 vCPUs (AMD EPYC).", "Together these used 7.6 vCPU-hours."]}}